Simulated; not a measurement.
{"formula": "CuAg12Au3", "space_group": "P4/mmm", "property": "electric field gradients and quadrupole couplings", "method": {"name": "r²SCAN", "program": "dft", "known_error": "In our tests on 74 crystals, 83 quadrupole couplings of various elements lay typically 10% from the measured ones, and within 25% four times in five, though small ones can be far off."}, "notes": ["Spin–orbit coupling is left out, which can move the gradients at and beside Au. In our tests it moved some heavy elements' by next to nothing, and Bi's in Bi₂Se₃ by over half."], "caution": "Some of these results are doubtful; see the notes after them.", "structure": {"cell": {"a": 4.085, "c": 16.267}, "sites": [["Cu", "1a", 0, 0, 0], ["Ag", "1c", 0.5, 0.5, 0], ["Ag", "1d", 0.5, 0.5, 0.5], ["Ag", "2h", 0.5, 0.5, 0.2456], ["Ag", "4i", 0, 0.5, 0.1183], ["Ag", "4i", 0, 0.5, 0.3728], ["Au", "1b", 0, 0, 0.5], ["Au", "2g", 0, 0, 0.2457]], "relaxed_in": "r²SCAN", "starting_structure": "a calculated one from the Alexandria database"}, "values": {"sites": null}, "ground_state": {"method": "r²SCAN", "program": "dft", "energy_above_hull_meV_per_atom": 26, "magnetic_order": "none"}, "notes_on_the_results": {"notes": ["The gradients are for atoms at rest. Vzz is the tensor's principal value of largest size, in 10²¹ V/m², and η its asymmetry. C_Q is the size of eQVzz/h, for ¹⁹⁷Au, which has spin 3/2 and Q = +547 mb (Stone, IAEA, INDC(NDS)-0833, 2021). A site's number counts its element's sites in the structure's order. None is given as a value, since a gradient at Au didn't settle.", "The gradient at Au1 didn't settle, since its Vzz of about +0.44 changes by 0.11 on a coarser mesh of k-points.", "At Au2, Vzz = +0.39 along c and η = 0, so ¹⁹⁷Au has C_Q = 5.11 MHz and its NQR line at 2.56 MHz. A coarser mesh of k-points changes it by 11%.", "By Löwdin's projections, Au2's d orbitals hold 9.81 electrons, and dxy + dx²−y² − (dxz + dyz)/2 − dz² is 0.00, with z along the axis of Vzz. These counts move charge from anions to cations, so they compare only between sites with like neighbours, and to about 0.03 electron. A positive imbalance makes Vzz more positive, but uneven p orbitals, which aren't counted, often outweigh it.", "Vzz at other sites: Cu +0.18, Ag1 +0.16, Ag2 +2.84, Ag3 +2.79, Ag4 +1.09, Ag5 +2.61.", "At another element's site that isn't called unsure, a coarser mesh of k-points may change the gradient by up to a quarter, or by 0.04 × 10²¹ V/m² where it is small."]}, "run_times": {"this_property": ["r²SCAN single point with electric field gradients (16 atoms, 676 k-points, 800 eV cutoff): 58 s on 16 vCPUs (Intel Xeon).", "r²SCAN single point with electric field gradients (16 atoms, 324 k-points, 800 eV cutoff): 3.4 min on 4 vCPUs (Intel Xeon).", "r²SCAN single point (16 atoms, 768 k-points): 47 s on 16 vCPUs (Intel Xeon).", "Together these used 42 vCPU-minutes."]}}